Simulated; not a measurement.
{"formula": "C13H15BrO3", "space_group": "P2_1", "property": "spin–orbit splittings at the band edges", "method": {"name": "r²SCAN with spin–orbit coupling", "program": "dft", "known_error": "In our tests on 11 semiconductors with no atom heavier than tellurium, r²SCAN's split-off energies were typically 5% under the measured ones (in Carrier and Wei, arXiv:cond-mat/0403409), while its gaps are usually too narrow, and its spin splittings have had only one test against measurement (Sakano et al., arXiv:1205.3005)."}, "notes": ["The bands, and so the gap, were made self-consistent with spin–orbit coupling, with no atom moved.", "Coordinates of k are in the reciprocal axes of the conventional cell.", "The remaining notes are on the crystal's structure and ground state.", "In a crystal of molecules, the gap in r²SCAN+rVV10 was typically 35 to 45% narrower than by G₀W₀ in our tests."], "caution": "The crystal's structure or ground state is in some doubt; see the notes after the results.", "values": {"r²SCAN_gap_without_the_coupling_eV": 3.54, "r²SCAN_gap_with_the_coupling_eV": 3.54, "valence_top_at": "near k = (0, 0.42, 0.5)", "conduction_bottom_at": "zone-boundary point k = (0.5, 0, 0)", "valence_spin_splitting_meV": 4, "conduction_spin_splitting_meV": 0, "conduction_spin_splitting_coefficient_α_eV_Å": "under 0.05"}, "structure": {"cell": {"a": 11.331, "b": 4.719, "c": 12.423, "beta": 111.35}, "sites": [["C", "2a", 0.0803, -0.0796, 0.2312], ["C", "2a", 0.1967, 0.064, 0.2278], ["C", "2a", 0.226, 0, 0.1221], ["C", "2a", 0.2023, 0.1912, 0.7634], ["C", "2a", 0.2257, 0.1135, 0.6644], ["C", "2a", 0.2554, 0.3137, 0.4209], ["C", "2a", 0.2713, 0.2357, 0.3103], ["C", "2a", 0.2817, 0.3925, 0.8323], ["C", "2a", 0.3241, 0.225, 0.6357], ["C", "2a", 0.3432, 0.1441, 0.5253], ["C", "2a", 0.3811, 0.5062, 0.8066], ["C", "2a", 0.3794, 0.7094, 0.9692], ["C", "2a", 0.4052, 0.4259, 0.7103], ["H", "2a", 0.0027, 0.4827, 0.8439], ["H", "2a", 0.09, 0.6901, 0.2253], ["H", "2a", 0.0606, -0.0346, 0.309], ["H", "2a", 0.1468, 0.0599, 0.0434], ["H", "2a", 0.1258, 0.0976, 0.7837], ["H", "2a", 0.158, 0.285, 0.4162], ["H", "2a", 0.24, 0.7716, 0.1159], ["H", "2a", 0.3104, 0.112, 0.1226], ["H", "2a", 0.2775, 0.5386, 0.4391], ["H", "2a", 0.3201, 0.9192, 0.5089], ["H", "2a", 0.3529, 0.33, 0.2975], ["H", "2a", 0.3368, 0.9195, 0.9608], ["H", "2a", 0.4427, 0.6649, 0.0575], ["H", "2a", 0.4848, 0.5102, 0.6917], ["H", "2a", 0.4871, 0.3635, 0.5123], ["O", "2a", 0.2813, 0.4988, 0.9342], ["O", "2a", 0.4486, 0.6886, 0.8927], ["O", "2a", 0.4724, 0.172, 0.5369], ["Br", "2a", 0.1122, 0.8389, 0.5686]], "relaxed_in": "r²SCAN+rVV10", "starting_structure": "a measured one from the Crystallography Open Database"}, "ground_state": {"method": "r²SCAN+rVV10", "program": "dft", "energy_above_hull_meV_per_atom": 226, "magnetic_order": "none"}, "notes_on_the_results": {"notes": ["Without the coupling, neither edge is a threefold level that lies clear of the other bands, so no split-off energy is given.", "Spins at the valence edge: the band's two branches lie 3.5 meV apart. The edge lies 0.111 Å⁻¹ from the zone-boundary point k = (0, 0.5, 0.5), where time reversal makes them meet, and 19 meV higher than the band there. That is more than the splitting, so the edge has been moved by something else, and no linear coefficient describes it.", "Spins at the conduction edge: the band's two branches lie within 1 meV of each other. Near the zone-boundary point k = (0.5, 0, 0) they have no splitting that is linear in k, or one with a coefficient under 0.05 eV Å.", "The remaining notes are on the crystal's structure and ground state.", "The crystal's relaxation moved far from the starting structure.", "Its volume ends 7% smaller than in the measured structure from which it began. The calculation leaves out thermal and zero-point expansion."]}, "run_times": {"this_property": ["r²SCAN single point, 2 runs (64 atoms): 11 s (16 k-points) and 23 s (72 k-points) on 16 vCPUs (Intel Xeon).", "r²SCAN single point with band energies, 3 runs (64 atoms, 16 k-points): from 17 s (bands at 20 k-points) to 52 s (bands at 62 k-points) on 16 vCPUs, summing to 99 s.", "r²SCAN+SOC single point with band energies (64 atoms, 16 k-points, with a search for the band edges over many further k-points): 95 s on 16 vCPUs (AMD EPYC).", "Together these used 61 vCPU-minutes."]}}